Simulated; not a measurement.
{"formula": "VCu2", "space_group": "P6/mmm", "property": "plasma frequency and Fermi velocity", "method": {"name": "r²SCAN", "program": "The DFT code and BoltzTraP2 26.3.1", "known_error": "In our tests on 28 metals, its plasma frequencies missed the measured ones by 13% in the median and were mostly too high, most of all in the magnets Fe and FeSn, at 1.7 and 2.6 times the measured."}, "notes": ["BoltzTraP2 interpolated the bands from 240 irreducible k-points. The sums over the Fermi surface are at 300 K, without spin–orbit coupling. The plasma frequency is Drude's, unscreened. All electrons are taken to have one mean free path λ, which isn't calculated. Correlations that make electrons heavier are left out.", "These are the figures of the magnetic order that is given, and can change much with that order."], "caution": "The crystal's structure or ground state is in some doubt; see the notes after the results.", "values": {"plasma_frequency_eV": 2.34, "rms_fermi_velocity_1e5_m_per_s": 3.05, "resistivity_times_mean_free_path_1e-16_ohm_m2": 28.8, "lowest_plasma_frequency_eV": 1.73, "highest_plasma_frequency_eV": 2.59, "resistivity_times_mean_free_path_along_best_axis_1e-16_ohm_m2": 25.0, "resistivity_times_mean_free_path_along_worst_axis_1e-16_ohm_m2": 41.6}, "structure": {"cell": {"a": 4.16, "c": 2.432}, "sites": [["V", "1a", 0, 0, 0], ["Cu", "2d", "1/3", "2/3", 0.5]], "relaxed_in": "r²SCAN", "starting_structure": "a calculated one from the Alexandria database"}, "ground_state": {"method": "r²SCAN", "program": "dft", "energy_above_hull_meV_per_atom": 53, "magnetic_order": "antiferromagnetic"}, "notes_on_the_results": {"notes": ["The plasma frequency is 2.59 eV in the ab plane and 1.73 along c, with a root mean square of 2.34. On their own k-mesh, these sums have 0.27 states per eV and atom at the Fermi level.", "The resistivity times λ is 25.0 × 10⁻¹⁶ Ω m² in the ab plane and 41.6 along c, with a harmonic mean of 28.8.", "The remaining notes are on the crystal's structure and ground state.", "Only some starts reach its moments, and DFT often gives such a metal moments that the real one lacks, so this one's may not be real."]}, "run_times": {"this_property": ["r²SCAN single point with band energies (6 atoms, 1,440 k-points, bands at 96 k-points, spin-polarised): 17 s on 4 vCPUs (AMD EPYC).", "r²SCAN single point with band energies, 2 runs (6 atoms, 1,440 k-points, spin-polarised): 13 s (bands at 320 k-points) and 21 s (bands at 240 k-points) on 16 vCPUs.", "BoltzTraP2, band interpolation and Boltzmann transport, 2 runs (6 atoms, 14 bands): 7 s (96 irreducible k-points) and 7 s (240 irreducible k-points) on 4 vCPUs (AMD EPYC).", "Together these used 11 vCPU-minutes."]}}